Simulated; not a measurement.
{"formula": "TlCd3(CO3)4", "space_group": "R32", "property": "orbital make-up of the electronic states", "method": {"name": "r²SCAN, with Löwdin's projections of the states", "program": "our DFT code", "known_error": "In our tests on 61 crystals, our DFT code and VASP agreed within 0.05 eV on a centre and 1 point on a share nine times in ten, but another choice of orbitals often changes a share by 10 to 60% of itself, and typically moves a centre by 0.1 eV, or by 0.3 for an early metal's d and 0.7 for a metal's p."}, "notes": ["Our DFT code projects the states on free atoms' orbitals, made orthogonal by Löwdin's method, and our own script averages over energy, so counts and shares are approximate.", "A shell's centre is the mean energy of the middle 80% of its filled states, over all its element's atoms, and its marks are the means around their 10% and 90% points. Its count includes its share of the bonds, so a formally empty shell has one too.", "What a shell has below the lowest energy that is counted, as in the 2s bands of N, O and F, is left out, so its count can be short.", "In our tests against measurement (in arXiv:1505.05245 and arXiv:2007.11150), r²SCAN put the d states of Zn and Cd 1.6 to 3.2 eV too high.", "Energies are from the valence-band top, and states are counted down to −12 eV, or −17 for Tl 6s and Cd 4d. A shell may have gaps between its marks, so its centre is a mean and needn't be a level. Weight in a distant band can pull a mark far out, and the centre too.", "The shares of the highest filled and the lowest empty state are means over any states that are degenerate with them. Those within 0.3 eV can differ, since a flatter band nearby can outweigh that state.", "The rest of the states lies in shells that aren't named, such as most elements' outer s, or in no orbital, as between the atoms. Most metals' empty p shells aren't projected on, so their neighbours' counts and shares take in part of that weight.", "These states are calculated without spin–orbit coupling, which would split Tl 6p.", "The remaining notes are on the crystal's structure and ground state.", "The gap of an oxide of Zn, Cd, In or tetravalent Sn in r²SCAN is often half the real one.", "r²SCAN can choose the wrong magnetic order, or give one to a crystal that really has none."], "caution": "The crystal's structure or ground state is in some doubt; see the notes after the results.", "values": {"filled_shells": {"Tl 6s": {"electrons_per_atom": 1.4, "centre_eV": -3.63, "lower_mark_eV": -8.1, "upper_mark_eV": 0.0}, "Tl 6p": {"electrons_per_atom": 0.7, "centre_eV": -5.3, "lower_mark_eV": -9.3, "upper_mark_eV": -2.5}, "Cd 4d": {"electrons_per_atom": 10.0, "centre_eV": -7.11, "lower_mark_eV": -8.5, "upper_mark_eV": -5.4}, "C 2p": {"electrons_per_atom": 1.4, "centre_eV": -7.0, "lower_mark_eV": -8.4, "upper_mark_eV": -5.3}, "O 2p": {"electrons_per_atom": 4.8, "centre_eV": -4.29, "lower_mark_eV": -8.7, "upper_mark_eV": -1.6}}, "shares_within_0.3_eV_of_the_valence_band_top_percent": {"O 2p": 47, "Tl 6s": 44, "C 2p": 1, "Cd 4d": 1, "the rest": 6}, "shares_within_0.3_eV_of_the_conduction_band_bottom_percent": {"Tl 6s": 47, "O 2p": 45, "C 2p": 2, "the rest": 5}, "shares_of_the_highest_filled_state_percent": {"O 2p": 49, "Tl 6s": 44, "C 2p": 1, "Cd 4d": 1, "the rest": 4}, "shares_of_the_lowest_empty_state_percent": {"Tl 6s": 48, "O 2p": 43, "C 2p": 2, "the rest": 7}}, "structure": {"cell": {"a": 10.08, "c": 8.42}, "sites": [["Tl", "3a", 0, 0, 0], ["Cd", "9d", 0.5289, 0, 0], ["C", "3b", 0, 0, 0.5], ["C", "9e", 0.4692, 0, 0.5], ["O", "9e", 0.596, 0, 0.5], ["O", "9e", 0.8724, 0, 0.5], ["O", "18f", 0.0081, 0.206, 0.8244]], "relaxed_in": "r²SCAN", "starting_structure": "a calculated one from the Alexandria database"}, "ground_state": {"method": "r²SCAN", "program": "our DFT code", "energy_above_hull_meV_per_atom": 47, "magnetic_order": "antiferromagnetic"}, "notes_on_the_results": {"notes": ["The remaining notes are on the crystal's structure and ground state.", "The ground state's band edges weren't searched for again with spin–orbit coupling, so its gap with that may be too wide.", "By the formula's charges, its Tl has a partly filled s shell, so in the real crystal those ions may split into two valences, and have no moments. In our tests the lowest forms of BaBiO₃, SrBiO₃ and BiO₂ had two Bi sites and no moments."]}, "run_times": {"this_property": ["Our DFT code, r²SCAN single point with density of states (40 atoms, 4×4×4 k-mesh, 7×7×7 k-mesh for the density of states, spin-polarised): 2.4 min on 16 vCPUs (Intel Xeon)."]}}